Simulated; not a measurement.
{"formula": "PdCuGa6", "space_group": "C2/m", "property": "relaxed structure and formation energy", "method": {"name": "r²SCAN", "program": "dft", "known_error": "On alloys and other crystals with few anions or none in our tests, it missed measured formation enthalpies by 0.05 eV per atom and volumes by 1.5% on average. Its competing phases and elements may have used any of our builds. Put on one zero, their energies agreed within 0.13 meV per atom in nine of ten, but about one magnetic run in fifty ended in another state."}, "notes": ["A learned potential took the relaxation's first steps, and DFT finished it. No distortion of lower symmetry was looked for, except any that an order of spins or orbitals brings, so the crystal may be unstable against one.", "The hull is built from a list of measured and predicted phases of these elements, in the same method. Most of those were relaxed by a learned potential and then loosely by DFT, which in a few left the potential's cell as it was.", "In our tests the cohesive energies of 22 transition metals missed by 0.4 eV per atom on average, and a compound carries its elements' errors in proportion.", "The states at the Fermi level are averaged over about 0.1 eV.", "A label such as Ga1 counts that element's sites, in the structure's order.", "The formation energy is relative to fcc Pd (ferromagnetic in r²SCAN, unlike the real metal; the moments lower that metal by about 10 meV per Pd atom), fcc Cu and α-Ga.", "Our list of phases has no other structure of this formula, so none was compared."], "structure": {"cell": {"a": 4.333, "b": 11.616, "c": 5.353, "beta": 89.69}, "sites": [["Pd", "2a", 0, 0, 0], ["Cu", "2c", 0, 0, 0.5], ["Ga", "4i", 0.4971, 0, 0.7452], ["Ga", "8j", 0.095, 0.1934, 0.252]], "relaxed_in": "r²SCAN", "before_relaxation": {"source": "a calculated one from the Alexandria database", "space_group": "C2/m", "cell": {"a": 4.389, "b": 11.826, "c": 5.462, "beta": 91.95}, "sites": [["Pd", "2a", 0, 0, 0], ["Cu", "2c", 0, 0, 0.5], ["Ga", "4i", 0.4923, 0, 0.7459], ["Ga", "8j", 0.0825, 0.1921, 0.2542]]}}, "values": {"formation_energy_eV_per_atom": -0.154, "energy_above_hull_meV_per_atom": 57, "cohesive_energy_eV_per_atom": 3.28, "band_gap_eV": 0.0, "states_at_fermi_level_per_eV_per_atom": 0.32, "unenhanced_sommerfeld_coefficient_mJ_per_K2_per_mol_of_atoms": 0.76, "density_g_per_cm3": 7.25, "volume_Å3_per_atom": 16.84, "magnetic_order": "none", "dimensions_of_bonding": 3, "is_polar": false, "nearest_neighbours_Å": {"Cu–Ga": 2.53, "Ga–Ga": 2.53, "Pd–Ga": 2.54}, "neighbours": {"Pd": "8 Ga (2 at 2.54, 2 at 2.58 and 4 at 2.65 Å) and 2 Cu at 2.68 Å", "Cu": "8 Ga (2 at 2.53, 2 at 2.54 and 4 at 2.64 Å) and 2 Pd at 2.68 Å", "Ga1": "2 Cu at 2.53 and 2.54 Å, 2 Pd at 2.54 and 2.58 Å and 4 Ga (1 at 2.63, 1 at 2.73 and 2 at 2.86 Å)", "Ga2": "7 Ga (5 at 2.53 to 2.86 and 2 at 3.26 to 3.28 Å), 1 Cu at 2.64 Å and 1 Pd at 2.65 Å"}, "lowest_mixture_of_other_formulas": [{"formula": "Pd3Ga7", "space_group": "Im-3m", "share_of_atoms": 0.417, "formation_energy_eV_per_atom": -0.418, "structure_is_from": "the Materials Project"}, {"formula": "CuGa2", "space_group": "Fm-3m", "share_of_atoms": 0.375, "formation_energy_eV_per_atom": -0.099, "structure_is_by_analogy": true}, {"formula": "Ga", "share_of_atoms": 0.208}], "energy_above_that_mixture_meV_per_atom": 57}, "notes_on_the_results": {"notes": ["The CuGa₂ in the mixture lies 21 meV per atom below a measured form, which is in space group P4/mmm (COD 1524302).", "No moments survive from a start with parallel spins."]}, "run_times": {"relaxation_and_ground_state": ["The learned potential PET-MAD, first guess at the structure, which DFT may not use (8 atoms): 14 s on 4 vCPUs (AMD EPYC).", "r²SCAN single point, 3 runs (8 atoms): from 11 s (240 k-points, light settings) to 19 s (240 k-points, spin-polarised, light settings) on 4 vCPUs (AMD EPYC), summing to 43 s.", "r²SCAN single point (8 atoms, 756 k-points): 12 s on 16 vCPUs (AMD EPYC).", "r²SCAN relaxation, 2 runs (8 atoms): 14 s (320 k-points, 6 steps) and 20 s (756 k-points, 5 steps) on 16 vCPUs (AMD EPYC).", "r²SCAN single point with band energies (8 atoms, 320 k-points, bands at 465 k-points): 14 s on 16 vCPUs (AMD EPYC).", "Together these used 20 vCPU-minutes."]}}